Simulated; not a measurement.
{"formula": "Ca2FeReO6", "space_group": "P2_1/c", "property": "band gap and magnetic moments under pressure", "method": {"name": "r²SCAN+U (U = 2.5 eV on Fe), from cells of slightly less and more volume with the shape and atoms relaxed, at 0 K", "program": "dft", "known_error": "In our tests of r²SCAN on nine mostly stiff crystals without moments, the gap's dE/d ln V was on average 1.0 eV from the measured one and its dE/dP 7 meV per GPa, though a soft crystal's error per GPa can be many times that, and those tests say nothing of a magnet's slopes."}, "notes": ["The slopes leave out spin–orbit coupling, which can change them.", "The remaining notes are on the crystal's structure and ground state.", "The magnetic orders were compared without spin–orbit coupling, which is strong on Re, and can change which is lowest.", "r²SCAN+U can choose the wrong magnetic order, or give one to a crystal that really has none."], "caution": "The crystal's structure or ground state is in some doubt; see the notes after the results.", "values": {"gap_slope_with_pressure_meV_per_GPa": -14.6, "gap_slope_with_log_volume_eV": 2.12, "least_direct_gap_slope_with_log_volume_eV": 1.24, "log_moment_slope_with_log_volume": -0.11, "hydrostatic_bulk_modulus_GPa": 146}, "measured": ["Measured: bulk modulus 189 GPa (powder, 295 K, synchrotron XRD in a diamond anvil cell to about 30 GPa)."], "structure": {"cell": {"a": 5.416, "b": 5.641, "c": 9.308, "beta": 124.95}, "sites": [["Ca", "4e", 0.2325, 0.0593, 0.7465], ["Fe", "2a", 0, 0, 0], ["Re", "2d", 0.5, 0, 0.5], ["O", "4e", 0.1619, 0.1896, 0.4518], ["O", "4e", 0.2736, 0.7215, 0.4515], ["O", "4e", 0.3489, 0.0298, 0.2543]], "relaxed_in": "r²SCAN+U (U = 2.5 eV on Fe)", "starting_structure": "a calculated one from the Materials Project"}, "ground_state": {"method": "r²SCAN+U", "program": "dft", "energy_above_hull_meV_per_atom": 0, "band_gap_eV": 0.14, "band_gap_with_spin_orbit_eV": 0.16, "magnetic_order": "ferrimagnetic"}, "notes_on_the_results": {"notes": ["With 1% less and more volume (steps of 0.01 in ln V), and the shape and atoms relaxed, in the same magnetic order, the pressure changes by +1.49 and −1.42 GPa, which is a bulk modulus of 146 GPa. Each 1% of volume changes a by 0.40%, b by 0.34% and c by 0.33%, and the angles too.", "The r²SCAN+U gap changes by −22 meV when squeezed and by +21 meV when stretched, so dE/d ln V is 2.12 eV and dE/dP is −14.6 meV per GPa.", "The least direct gap changes by −12 meV when squeezed and by +13 meV when stretched, so its dE/d ln V is 1.24 eV and its dE/dP is −8.5 meV per GPa.", "The integral of the spin density's size, which is 0.49 μB per atom, changes by +0.13% when squeezed and by −0.09% when stretched, so d ln m/d ln V is −0.11. The net moment doesn't change.", "The remaining notes are on the crystal's structure and ground state.", "The crystal has moments on Re, which has no U, and in our tests on such compounds so narrow a gap in r²SCAN+U was typically a seventh of HSE06's."]}, "run_times": {"this_property": ["r²SCAN+U relaxation in a fixed cell, 7 runs (20 atoms, 168 k-points, spin-polarised): from 26 s (1 step) to 66 s (6 steps) on 16 vCPUs (AMD EPYC), summing to 6.2 min.", "r²SCAN+U single point with band energies, 3 runs (20 atoms, 168 k-points, bands at 169 k-points, spin-polarised): 42 to 50 s each on 16 vCPUs (AMD EPYC), summing to 2.2 min.", "Together these used 2.3 vCPU-hours."]}}